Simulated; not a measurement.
{"formula": "Cs3Er(AsO4)2", "space_group": "P-3m1", "property": "orbital make-up of the electronic states", "method": {"name": "r²SCAN, with Löwdin's projections of the states", "program": "our DFT code", "known_error": "In our tests on 61 crystals, our DFT code and VASP agreed within 0.05 eV on a centre and 1 point on a share nine times in ten, but another choice of orbitals often changes a share by 10 to 60% of itself, and typically moves a centre by 0.1 eV, or by 0.3 for an early metal's d and 0.7 for a metal's p."}, "notes": ["Our DFT code projects the states on free atoms' orbitals, made orthogonal by Löwdin's method, and our own script averages over energy, so counts and shares are approximate.", "A shell's centre is the mean energy of the middle 80% of its filled states, over all its element's atoms, and its marks are the means around their 10% and 90% points. Its count includes its share of the bonds, so a formally empty shell has one too.", "What a shell has below the lowest energy that is counted, as in the 2s bands of N, O and F, is left out, so its count can be short.", "Energies are from the valence-band top, and states are counted down to −12 eV, or −17 for Cs 5p and As 4s. A shell may have gaps between its marks, so its centre is a mean and needn't be a level. Weight in a distant band can pull a mark far out, and the centre too.", "The shares of the highest filled and the lowest empty state are means over any states that are degenerate with them. Those within 0.3 eV can differ, since a flatter band nearby can outweigh that state.", "The empty d shell of Cs isn't projected on, so the other atoms' shares take in part of that weight.", "The d shell of Er is wide enough to take in part of the neighbours' states, so its weight in the filled states can be too high.", "These states are calculated without spin–orbit coupling, which would split Cs 5p.", "The remaining notes are on the crystal's structure and ground state.", "Er is calculated as trivalent, with its 4f electrons held in the core, so their moment and levels are left out. Its PAW file is pslibrary's, regenerated with an added f projector that was set by agreement with VASP.", "The gap in r²SCAN is usually too narrow, but the 4f levels that are left out, above all Pr's and Tb's, can really lie inside a wide gap, and make the real one narrower still."], "caution": "Some of these results are doubtful; see the notes after them.", "structure": {"cell": {"a": 5.942, "c": 8.617}, "sites": [["Cs", "1a", 0, 0, 0], ["Cs", "2d", "1/3", "2/3", 0.241], ["Er", "1b", 0, 0, 0.5], ["As", "2d", "1/3", "2/3", 0.7122], ["O", "2d", "1/3", "2/3", 0.9057], ["O", "6i", 0.1774, 0.8226, 0.6472]], "relaxed_in": "r²SCAN", "starting_structure": "a calculated one from the Alexandria database"}, "values": {"filled_shells": {"Cs 5p": {"electrons_per_atom": 5.9, "centre_eV": -6.43, "lower_mark_eV": -7.0, "upper_mark_eV": -5.3}, "Er 5d": {"electrons_per_atom": 1.2, "centre_eV": -2.97, "lower_mark_eV": -6.8, "upper_mark_eV": -1.0}, "As 4s": {"electrons_per_atom": 0.5, "centre_eV": -7.84, "lower_mark_eV": -8.1, "upper_mark_eV": -7.2}, "As 4p": {"electrons_per_atom": 1.2, "centre_eV": -4.15, "lower_mark_eV": -5.8, "upper_mark_eV": -2.6}, "O 2p": {"electrons_per_atom": 5.0, "centre_eV": -1.74, "lower_mark_eV": -5.2, "upper_mark_eV": -0.2}}, "shares_within_0.3_eV_of_the_valence_band_top_percent": {"O 2p": 98, "the rest": 2}, "shares_within_0.3_eV_of_the_conduction_band_bottom_percent": {"O 2p": 13, "As 4s": 12, "Er 5d": 6, "As 4p": 3, "the rest": 67}, "shares_of_the_highest_filled_state_percent": {"O 2p": 98, "the rest": 1}, "shares_of_the_lowest_empty_state_percent": {"O 2p": 11, "As 4s": 11, "Er 5d": 5, "As 4p": 3, "the rest": 70}}, "ground_state": {"method": "r²SCAN", "program": "our DFT code", "energy_above_hull_meV_per_atom": 0, "magnetic_order_without_4f_moments": "none"}, "notes_on_the_results": {"notes": ["The highest energy at which Cs 5p holds most of the states is −5.88 eV, and the next band begins 0.90 eV above that.", "The rest of the states lies in shells that aren't named, such as most elements' outer s, or in no orbital, as between the atoms. At the conduction-band bottom it is so large that the named shells are a poor description. Most metals' empty p shells aren't projected on, so their neighbours' counts and shares take in part of that weight."]}, "run_times": {"this_property": ["Our DFT code, r²SCAN single point with density of states (14 atoms, 75 k-points, 847-point k-mesh for the density of states): 18 s on 16 vCPUs (Intel Xeon)."]}}